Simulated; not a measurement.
{"formula": "BaAgAl2", "space_group": "R-3m", "property": "optical response and colour of a metal", "method": {"name": "r²SCAN", "program": "dft", "known_error": "In our tests on 21 metals, its reflectance near 633 nm missed the measured one by 4 percentage points in the median, but by 19 to 28 in copper, TiN and AuAl₂, and in an earlier test by 38 in VN."}, "notes": ["The spectrum is that of independent particles, without local fields or spin–orbit coupling. The free electrons' damping isn't calculated, but taken as 0.1 eV. The transitions between bands are smeared by 0.1 eV, and their lifetimes, which would smooth peaks and dips, are left out.", "A reflectance is a flat surface's at normal incidence, and the colour is that of its mirror reflection in daylight. They and ε are means over polarisations. The film is free-standing and has that mean ε, and the sunlight is AM1.5G. The sphere is far smaller than the wavelength, and a value for a range is a mean over photon energy. The dip is the lowest clear local minimum from 390 to 750 nm, and its place is only rough.", "r²SCAN puts the filled d bands of Ag too high, so any transitions from them begin too low, in a true metal by some tenths of an eV. These are the figures of the magnetic order that is given, and can change much with that order. The plasma energy and colour can be far off if the moments are false.", "The lowest plasmon is taken as the first energy at which ε₁ rises through zero with an ε₂ under 2, or under 5 if that zero is sharp. The strongest peak of energy loss can lie far higher. Over 8 eV ε₁ often grazes zero, so the plasmon can be many eV wide, and another zero could have counted. Its energy hasn't been tested against measurement."], "caution": "The crystal's structure or ground state is in some doubt; see the notes after the results.", "structure": {"cell": {"a": 4.484, "c": 18.632}, "sites": [["Ba", "3a", 0, 0, 0], ["Ag", "3b", 0, 0, 0.5], ["Al", "6c", 0, 0, 0.1976]], "relaxed_in": "r²SCAN", "starting_structure": "a calculated one from the Alexandria database"}, "values": {"unscreened_plasma_energy_of_free_electrons_eV": 4.26, "least_unscreened_plasma_energy_over_polarisations_eV": 2.84, "polarisation_of_plasmon_and_onset": "across c", "lowest_plasmon_eV": 10.15, "interband_onset_eV": null, "reflectance_percent": {"450 nm": 40, "550 nm": 43, "633 nm": 41, "650 nm": 41}, "permittivity_at_633_nm": {"ε1": 0.76, "ε2": 9.9}, "dip_in_reflectance": {"wavelength_nm": 430, "reflectance_percent": 39}, "interband_ε2": {"0.5 eV": 26, "0.75 eV": 17, "1 eV": 16, "1.25 eV": 14, "1.5 eV": 13, "2 eV": 9.8, "3 eV": 10, "5 eV": 4.8}, "colour_CIELAB": {"L*": 71, "a*": -3, "b*": 2, "C*": 3}, "sunlight_absorbed_by_an_opaque_piece_percent": 50, "daylight_through_a_10_nm_film_percent": 40, "width_of_hyperbolic_range_eV": 0.0, "absorption_of_a_small_sphere_in_water_um2_per_um3": {"400 to 700 nm": 18, "700 to 1350 nm": 9.0}, "mean_interband_ε2_from_800_to_2500_nm": 17}, "ground_state": {"method": "r²SCAN", "program": "dft", "energy_above_hull_meV_per_atom": 62, "magnetic_order": "ferromagnetic"}, "notes_on_the_results": {"notes": ["The free electrons' plasma energy is 4.26 eV (4.8 across c and 2.8 along c). The plasmon is given for light polarised across c, where the crystal conducts best. That polarisation's ε₁ first rises through zero at 2.96 eV, but with an ε₂ of 11 that is too damped to count as a plasmon. The lowest zero that is sharp, or has little loss, is the plasmon at 10.15 eV.", "For light polarised across c, the ε₂ of the transitions between bands is already over 1 at 0.3 eV, the lowest energy that is looked at, so no onset is given. A clear window, in which it stays under 1 just above the plasmon, is looked for only where the plasmon lies under 5 eV.", "At 633 nm, by axis, ε is −1.8 + 12i across c and 5.9 + 4.7i along c. Depending on the polarisation, it reflects 49% across c and 25% along c, a contrast of 25 points by the unrounded values.", "The absorption of a small sphere of it in water has no strong, clear peak between 0.5 and 5 eV, but rises to 117 μm² per μm³ by 5 eV. The sphere's plasmon needs ε₁ near −3.5 and a small ε₂.", "From 1.06 eV to 2.95 eV, ε₁ is negative for one polarisation and positive for another, and that is the widest of several such stretches. But to count as hyperbolic it has to be larger in size than ε₂ in both, and no such range is 0.05 eV wide. Within that stretch it comes nearest at 1.56 eV, where ε is −7.3 + 15i across c and 3.6 + 5.9i along c.", "The remaining notes are on the crystal's structure and ground state.", "DFT often gives a metal weak moments that the real one lacks, so this one's may not be real."]}, "run_times": {"this_property": ["r²SCAN single point with independent-particle optics (4 atoms, 2,646 k-points, 55 bands, k·p interpolation between the k-points, spin-polarised): 60 s on 16 vCPUs (Intel Xeon)."]}}